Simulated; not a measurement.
{"series": "Crystals of M(C11H14)(CO)3 (C11H14 is CC1Cc2ccccc2C1C)", "what_changes": "the metal M, or the crystal's form", "about": "These values are gathered from the members' own records, and the series may have further members that aren't given here. A pair of members is compared in the methods that have both. The methods disagree on it if two put it in opposite orders, each by more than any stated margin, and it's otherwise too close to tell if one is within that margin. Signs are counted likewise. A percentage is null where the mean size is within the margin. Agreement between methods doesn't show that they're right.", "quantities": [{"quantity": "the static energy of sublimation, in kJ/mol", "methods_and_checks": ["Plane-wave PAW DFT in VASP 6.6.1, at 520 eV, without spin–orbit coupling. rev-vdW-DF2 relaxed the crystal, with its cell and in its starting symmetry unless a mode at Γ proved clearly unstable, and the free molecule. r²SCAN-D4, r²SCAN+rVV10 and, in all but the dearest crystals, PBE0-D4 are single points on those structures. The compound is taken to stay this crystal and to evaporate whole: melting, other crystal forms, the loss of a ligand and decomposition weren't calculated, so a value doesn't show that it can be sublimed. In a check against measurements, rev-vdW-DF2 met our marks for enthalpies and temperatures, but missed our mark for changes between like compounds. They're mostly halides, carbonyls, cyclopentadienyls and β-diketonates, with no amide or alkoxide. Some vibrations, single points and gases' shapes were redone after its first scores. On 69 measured crystals the enthalpy's mean error was 13% in rev-vdW-DF2, 13% in r²SCAN-D4, 19% in r²SCAN+rVV10 and 11% in PBE0-D4, with biases of +8%, +3%, +17% and +3%. Part of that is the measurements', as two of one compound differ by 13% on average, in the 39 that have several. In rev-vdW-DF2 the change between 92 like pairs was off by 14 kJ/mol (81% of its mean size), with the right sign in 40 of the 53 changes of 10 kJ/mol or more. On 29, the kelvins at which a measured pressure is reached were off by 8%, 12%, 8% and 12%, in that order of methods, and the pressures by a mean 1.0, 1.6, 1.0 and 1.7 powers of ten. For the 16 metal-organics, hypothetical packings included, log10 of the calculated pressure over the measured one averaged +1.2, +1.9, +0.1 and +2.4, and 9 M(acac)3's entropies of sublimation were 12 to 20% too high, which r²SCAN+rVV10's high enthalpies offset. Hypothetical packings were off by 24% in 25 enthalpies and 15% in 6 temperatures, in rev-vdW-DF2. The worst temperature, ZrBr4's, was off by -44%."], "members": [{"member": "Cr(C11H14)(CO)3 in P2_12_12_1, COD 4116396", "rev-vdW-DF2": 112.5, "r²SCAN-D4": 106.9, "r²SCAN+rVV10": 119.1, "PBE0-D4": 103.6}, {"member": "Mo(C11H14)(CO)3 in P2_12_12_1, hypothetical, packed as its analogue in COD 4116396", "rev-vdW-DF2": 118.1, "r²SCAN-D4": 112.1, "r²SCAN+rVV10": 126.4, "PBE0-D4": 108.7}, {"member": "W(C11H14)(CO)3 in P2_12_12_1, hypothetical, packed as its analogue in COD 4116396", "rev-vdW-DF2": 121.5, "r²SCAN-D4": 115.6, "r²SCAN+rVV10": 130.3, "PBE0-D4": 113.8}], "agreement": {"margin": 2.0, "all methods": {"on_each_member's_sign": {"agree": 3, "disagree": 0}, "on_each_pair's_order": {"agree": 3, "disagree": 0}}, "r²SCAN-D4 against rev-vdW-DF2": {"on_each_member's_sign": {"agree": 3, "disagree": 0}, "on_each_pair's_order": {"agree": 3, "disagree": 0}, "mean_difference": -5.83, "mean_absolute_difference_as_percent_of_the_mean_size": 5.0, "mean_absolute_difference_in_changes_between_members_as_percent_of_their_mean_size": 4.4}, "r²SCAN+rVV10 against rev-vdW-DF2": {"on_each_member's_sign": {"agree": 3, "disagree": 0}, "on_each_pair's_order": {"agree": 3, "disagree": 0}, "mean_difference": 7.9, "mean_absolute_difference_as_percent_of_the_mean_size": 6.7, "mean_absolute_difference_in_changes_between_members_as_percent_of_their_mean_size": 24.4}, "PBE0-D4 against rev-vdW-DF2": {"on_each_member's_sign": {"agree": 3, "disagree": 0}, "on_each_pair's_order": {"agree": 3, "disagree": 0}, "mean_difference": -8.67, "mean_absolute_difference_as_percent_of_the_mean_size": 7.4, "mean_absolute_difference_in_changes_between_members_as_percent_of_their_mean_size": 18.9}}}]}